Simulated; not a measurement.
{"material": "amorphous SiO₂/largely crystalline HfO₂ with an oxide layer of 50% La and 50% Tm", "family": "dipole layers between amorphous silica and largely crystalline hafnia", "design": {"dopant": "La", "codopant": "Tm", "share": 50}, "added_cations_1e14_per_cm2": {"La": 3.63, "Tm": 3.63}, "method": "Learned potentials made this structure. NEP89 quenched the two films, and PET-MAD relaxed them, and then, with every mass set to 25 u, melted the middle of the stack at 5000 K, held it at 3200 K for 4.5 ps, cooled it to 1400 K in 9 ps and then to 100 K, and relaxed it. r²SCAN in our DFT code at 500 eV (PAW, Γ point, dipole correction) then relaxed it for up to 12 steps, towards 0.12 eV/Å. Atoms tagged 0 stayed where the potentials put them, and those tagged 2 moved as one body. The undoped stacks' and crystalline oxides' values were calculated beforehand in our DFT code, with the same PAW files. A threshold shift is the vacuum step of a blank, which is the same stack with a layer of HfO₂, less this stack's. The learned potential is poor for open 4f shells, so it melted Lu in place of Tm, and only the DFT relaxation tells the two apart. There Tm is trivalent, with its 4f electrons held in the core, so their levels are left out of the gap.", "check_against_measurements": "This method missed its check: for six elements, differences between mean shifts were 0.32 V off, where 0.25 was allowed and predicting no change gives 0.44. That supports a large change's direction, and not its size. The other quantities are unchecked. No measured shift was compared for Tm.", "limits": "There is no silicon channel, gate metal or fixed charge, and the layer was put at the interface by hand. The potentials have no explicit long-range electrostatics. PET-MAD's energies favour large dipoles more than r²SCAN's do, so it probably exaggerates differences between layers. The slab's free faces can set its gap. The melt's height is fixed by an assumed volume for each oxide, which the added thickness mostly repeats.", "note": "This is one small glass. Its step scatters from glass to glass by 0.6 to 1.2 V, depending on the layer, so only the mean of many is a prediction. A state's shares are as our DFT code divides it among the atoms, and another division would give other shares.", "caution": "Some of these results are doubtful; see the notes after them.", "zero_of_the_shifts": "The blank only adds HfO₂ to HfO₂, which should shift nothing, yet its vacuum step lies 0.26 ± 0.05 V from that of the stack with no layer, for an unknown cause. So the zero of these shifts is unsure by about that much, and those from the blank were mostly more negative than the measured ones.", "threshold_shift_of_all_cells_V": {"mean": -0.441, "standard_error": 0.075, "cells": 128, "mean_from_the_stack_with_no_layer": -0.177}, "r2SCAN": {"vacuum_step_hafnia_less_silica_eV": -1.025, "slab_gap_eV": 4.257, "highest_filled_state_shares": {"O": 0.95, "Si": 0.02, "Hf": 0.01, "Tm": 0.02, "La": 0.01}, "lowest_empty_state_shares": {"O": 0.43, "Si": 0.0, "Hf": 0.53, "Tm": 0.02, "La": 0.02}, "threshold_shift_V": 0.277, "largest_force_left_eV_per_angstrom": 0.75, "dopants": {"La": {"effective_coordination_number": 5.38, "oxygen_bond_angstrom": 2.435, "share_of_its_oxygens_on_Si": 0.23, "share_of_its_oxygens_on_Hf": 0.68}, "Tm": {"effective_coordination_number": 4.72, "oxygen_bond_angstrom": 2.169, "share_of_its_oxygens_on_Si": 0.47, "share_of_its_oxygens_on_Hf": 0.41}}, "Si_O_Si_bridges": 44, "oxygens_on_one_Si": 8, "O_O_bonds": 0}, "structure_from_the_learned_potentials": {"cell_angstrom": [10.5, 10.5, 29.0], "elements": "O Si Si O Si Si O O O O O O O O Si Si O Si O O Si O Si O O O O O O O O O Si Si Si Si O Si O O O O O O O O O Si Si Si O O Si O Si Si Si O O Si O Si O O O O O O O O Si O O O O Hf O Hf Hf O O Hf O O Hf O O O O O O O O O Hf O O O O Hf Hf O Hf Hf Hf O O Hf O Hf O O Hf Hf Hf O Hf O Hf Hf O Hf O O O O O O O O O O O O Hf O O Hf O O Hf Hf O O Tm O O La O O O La Tm O O Tm La O O O O O Tm La", "tags": "00111101010010011110101010000111100000111001111110000100010111100000100121211221211121122222111212121221122221222221121211111112212111122221121211111111111111111111", "positions_angstrom": [[3.792, 8.636, 7.628], [7.759, 6.128, 5.895], [9.946, 1.166, 9.419], [6.921, 9.18, 11.715], [0.155, 8.643, 8.989], [3.042, 0.031, 11.73], [2.529, 9.743, 5.699], [3.951, 5.081, 9.818], [0.84, 8.974, 7.502], [9.646, 7.372, 8.901], [9.82, 1.981, 8.031], [0.315, 0.647, 6.011], [1.064, 8.268, 10.304], [5.934, 2.507, 5.605], [5.158, 8.145, 8.37], [5.733, 9.787, 10.93], [7.877, 3.405, 11.873], [3.165, 1.263, 8.989], [4.634, 10.398, 12.079], [5.305, 6.587, 7.987], [1.185, 2.38, 11.599], [7.894, 6.068, 7.506], [6.261, 6.164, 12.794], [7.062, 10.428, 5.559], [6.506, 3.195, 9.637], [6.581, 5.103, 5.447], [7.075, 1.338, 7.757], [5.059, 8.904, 5.322], [7.426, 7.683, 5.486], [5.117, 8.668, 9.896], [2.411, 9.157, 12.326], [6.18, 0.688, 10.227], [7.347, 4.28, 10.568], [0.003, 4.905, 6.034], [1.467, 10.311, 6.784], [2.9, 5.617, 5.828], [6.392, 8.9, 7.627], [5.436, 4.038, 5.912], [4.472, 3.336, 11.823], [6.506, 5.463, 11.285], [8.051, 1.057, 13.032], [0.161, 3.307, 5.881], [8.515, 2.015, 5.708], [8.601, 4.939, 9.718], [2.226, 1.319, 12.302], [0.772, 1.717, 10.18], [3.037, 2.739, 9.583], [8.793, 2.029, 12.012], [6.096, 1.72, 8.989], [7.073, 1.446, 6.139], [10.377, 5.223, 7.633], [4.625, 1.343, 8.336], [3.629, 8.592, 5.992], [8.783, 1.524, 10.466], [6.535, 8.962, 5.988], [9.963, 1.967, 6.411], [4.356, 5.309, 8.252], [1.937, 3.836, 11.529], [9.2, 5.596, 5.313], [3.425, 3.817, 10.733], [3.029, 0.109, 10.119], [0.964, 8.365, 11.96], [9.912, 10.064, 9.263], [1.372, 5.433, 5.36], [4.016, 4.548, 5.241], [2.956, 5.472, 7.454], [5.168, 4.098, 7.528], [2.117, 0.875, 7.858], [10.307, 2.516, 12.456], [3.246, 7.139, 5.421], [9.157, 5.873, 8.486], [2.436, 3.834, 18.193], [4.339, 7.475, 23.759], [7.035, 2.979, 15.328], [0.842, 10.29, 23.714], [6.046, 0.096, 19.468], [4.152, 1.343, 19.675], [0.841, 3.67, 22.224], [4.342, 8.921, 22.237], [5.645, 6.61, 18.244], [6.093, 5.085, 21.742], [2.386, 5.118, 19.639], [7.874, 9.168, 20.107], [7.978, 1.027, 19.266], [4.34, 3.669, 22.226], [2.518, 5.578, 14.702], [2.553, 9.459, 17.964], [6.093, 10.334, 21.752], [0.84, 5.035, 23.699], [7.839, 10.289, 23.713], [7.843, 5.036, 23.699], [2.591, 5.083, 21.743], [7.819, 3.83, 20.177], [2.863, 1.719, 17.058], [2.568, 0.127, 19.667], [7.838, 2.231, 23.755], [0.599, 7.575, 16.458], [7.838, 7.476, 23.757], [6.345, 3.923, 17.977], [6.09, 6.331, 23.329], [1.106, 7.898, 18.404], [4.339, 2.229, 23.757], [0.841, 8.923, 22.239], [0.918, 2.52, 17.514], [4.412, 2.87, 18.118], [2.592, 2.555, 21.942], [9.591, 7.808, 21.947], [7.841, 8.922, 22.238], [9.59, 10.335, 21.757], [6.354, 5.173, 19.533], [6.09, 7.808, 21.946], [2.59, 10.336, 21.754], [9.59, 6.33, 23.329], [9.589, 1.088, 23.338], [2.59, 6.331, 23.329], [0.84, 1.114, 19.231], [9.538, 4.776, 19.608], [0.841, 2.231, 23.754], [9.519, 10.343, 19.679], [6.09, 1.084, 23.336], [4.095, 8.381, 15.967], [10.482, 9.667, 16.038], [10.149, 9.149, 12.365], [4.382, 4.234, 19.885], [9.728, 3.572, 18.008], [4.44, 4.047, 16.384], [5.748, 1.355, 17.794], [9.59, 2.556, 21.943], [4.345, 10.287, 23.711], [2.895, 6.876, 18.706], [4.342, 5.035, 23.699], [0.512, 6.21, 19.246], [1.646, 9.888, 15.038], [0.836, 3.887, 20.205], [4.374, 8.138, 17.972], [9.592, 5.083, 21.741], [6.089, 2.556, 21.943], [7.84, 3.67, 22.224], [2.591, 7.809, 21.947], [0.973, 3.542, 15.741], [6.329, 4.709, 15.825], [2.591, 1.086, 23.337], [7.861, 5.886, 16.206], [0.841, 7.476, 23.758], [8.275, 8.96, 13.186], [4.343, 9.208, 19.959], [4.894, 7.038, 12.88], [7.832, 7.745, 17.472], [0.916, 9.106, 20.124], [1.198, 7.094, 12.965], [5.936, 4.912, 13.869], [0.34, 5.741, 14.891], [3.237, 7.458, 13.995], [8.126, 6.192, 19.219], [8.758, 9.151, 15.32], [2.974, 3.452, 15.069], [5.87, 2.253, 13.242], [7.603, 6.934, 13.267], [10.19, 1.056, 16.707], [4.081, 1.628, 14.559], [9.872, 9.148, 18.048], [6.053, 9.292, 17.949], [3.408, 0.049, 15.836], [7.95, 2.093, 17.189]]}, "structure_after_r2SCAN": {"cell_angstrom": [10.5, 10.5, 29.0], "elements": "O Si Si O Si Si O O O O O O O O Si Si O Si O O Si O Si O O O O O O O O O Si Si Si Si O Si O O O O O O O O O Si Si Si O O Si O Si Si Si O O Si O Si O O O O O O O O Si O O O O Hf O Hf Hf O O Hf O O Hf O O O O O O O O O Hf O O O O Hf Hf O Hf Hf Hf O O Hf O Hf O O Hf Hf Hf O Hf O Hf Hf O Hf O O O O O O O O O O O O Hf O O Hf O O Hf Hf O O Tm O O La O O O La Tm O O Tm La O O O O O Tm La", "tags": "00111101010010011110101010000111100000111001111110000100010111100000100121211221211121122222111212121221122221222221121211111112212111122221121211111111111111111111", "positions_angstrom": [[3.792, 8.636, 7.628], [7.759, 6.128, 5.895], [9.968, 1.146, 9.396], [7.159, 9.203, 11.442], [0.086, 8.653, 8.936], [3.16, -0.061, 11.688], [2.529, 9.743, 5.699], [3.926, 5.072, 9.816], [0.84, 8.974, 7.502], [9.587, 7.385, 8.874], [9.82, 1.981, 8.031], [0.315, 0.647, 6.011], [0.958, 8.306, 10.258], [5.934, 2.507, 5.605], [5.158, 8.145, 8.37], [5.822, 9.737, 10.876], [8.041, 3.404, 11.831], [3.178, 1.232, 8.997], [4.75, 10.278, 12.07], [5.305, 6.587, 7.987], [1.271, 2.272, 11.589], [7.894, 6.068, 7.506], [6.319, 6.224, 12.62], [7.062, 10.428, 5.559], [6.52, 3.17, 9.67], [6.581, 5.103, 5.447], [7.075, 1.338, 7.757], [5.059, 8.904, 5.322], [7.426, 7.683, 5.486], [5.125, 8.65, 9.886], [2.578, 8.988, 12.069], [6.148, 0.718, 10.244], [7.446, 4.244, 10.528], [0.003, 4.905, 6.034], [1.467, 10.311, 6.784], [2.9, 5.617, 5.828], [6.392, 8.9, 7.627], [5.436, 4.038, 5.912], [4.33, 3.554, 12.048], [6.603, 5.443, 11.163], [8.224, 0.931, 12.946], [0.161, 3.307, 5.881], [8.515, 2.015, 5.708], [8.695, 4.872, 9.678], [2.342, 1.231, 12.262], [0.823, 1.598, 10.176], [3.117, 2.674, 9.693], [8.919, 2.006, 11.987], [6.092, 1.718, 8.98], [7.073, 1.446, 6.139], [10.377, 5.223, 7.633], [4.625, 1.343, 8.336], [3.629, 8.592, 5.992], [8.825, 1.532, 10.443], [6.535, 8.962, 5.988], [9.963, 1.967, 6.411], [4.356, 5.309, 8.252], [1.865, 3.804, 11.474], [9.2, 5.596, 5.313], [3.398, 3.851, 10.769], [3.114, 0.054, 10.085], [1.098, 8.28, 11.889], [9.828, 10.057, 9.202], [1.372, 5.433, 5.36], [4.016, 4.548, 5.241], [2.956, 5.472, 7.454], [5.168, 4.098, 7.528], [2.117, 0.875, 7.858], [10.416, 2.416, 12.476], [3.246, 7.139, 5.421], [9.157, 5.873, 8.486], [3.066, 3.595, 17.355], [4.99, 7.182, 22.986], [7.638, 3.022, 14.653], [1.492, 9.996, 22.941], [6.683, -0.214, 18.75], [4.969, 1.026, 19.108], [1.492, 3.376, 21.451], [4.992, 8.628, 21.464], [6.336, 6.142, 17.306], [6.744, 4.791, 20.97], [3.002, 4.817, 18.848], [8.532, 8.9, 19.345], [8.545, 0.755, 18.404], [4.991, 3.375, 21.453], [2.826, 5.628, 14.471], [3.245, 9.082, 17.331], [6.744, 10.041, 20.98], [1.491, 4.742, 22.926], [8.49, 9.995, 22.941], [8.494, 4.743, 22.926], [3.242, 4.79, 20.97], [8.474, 3.498, 19.43], [3.382, 1.126, 17.056], [3.22, -0.048, 18.857], [8.489, 1.938, 22.982], [0.893, 7.393, 15.772], [8.489, 7.182, 22.985], [7.035, 3.487, 17.322], [6.741, 6.038, 22.556], [1.722, 7.674, 17.665], [4.99, 1.936, 22.984], [1.492, 8.63, 21.466], [1.494, 2.286, 16.82], [5.02, 2.535, 17.436], [3.242, 2.261, 21.169], [10.242, 7.515, 21.175], [8.492, 8.629, 21.465], [10.24, 10.042, 20.985], [7.011, 4.796, 18.822], [6.741, 7.515, 21.173], [3.241, 10.042, 20.982], [10.241, 6.036, 22.556], [10.24, 0.794, 22.565], [3.241, 6.037, 22.556], [1.364, 0.877, 18.628], [10.163, 4.469, 18.82], [1.492, 1.938, 22.981], [10.162, 10.193, 18.929], [6.741, 0.79, 22.563], [4.75, 8.158, 15.412], [10.954, 9.448, 15.228], [10.51, 9.168, 12.719], [4.997, 3.928, 19.136], [10.277, 3.281, 17.192], [5.077, 3.733, 15.816], [6.185, 0.917, 16.86], [10.241, 2.263, 21.171], [4.996, 9.994, 22.938], [3.51, 6.561, 17.978], [4.993, 4.741, 22.927], [1.111, 5.894, 18.346], [2.381, 9.506, 14.6], [1.458, 3.581, 19.403], [5.054, 7.76, 17.333], [10.242, 4.79, 20.969], [6.74, 2.262, 21.17], [8.49, 3.377, 21.452], [3.242, 7.516, 21.174], [1.669, 3.174, 15.005], [6.944, 4.667, 15.472], [3.241, 0.792, 22.564], [8.778, 5.579, 15.623], [1.492, 7.182, 22.985], [8.402, 8.979, 13.05], [5.008, 8.874, 19.242], [4.993, 7.119, 12.485], [8.563, 7.551, 16.93], [1.543, 8.818, 19.363], [1.276, 6.881, 12.66], [5.981, 5.027, 13.726], [0.569, 5.328, 14.5], [3.404, 7.509, 13.77], [8.71, 5.885, 18.596], [8.91, 9.334, 15.1], [3.626, 3.69, 14.31], [6.025, 2.112, 12.967], [7.644, 7.001, 13.132], [10.878, 0.821, 15.904], [4.498, 1.525, 14.361], [10.574, 9.05, 17.304], [6.713, 8.91, 17.295], [4.105, -0.188, 15.5], [8.484, 1.596, 16.197]]}, "notes_on_the_results": {"known_limit": "Where our DFT code holds a lanthanide's 4f shell in the core, it uses pslibrary's PAW files with an added f projector. That projector was set by agreement with VASP, so a repeat in VASP isn't wholly independent. "}, "run_times": ["melt and quench of 2 cells with the learned potential PET-MAD, 64 runs (164 atoms): 2,121 to 5,505 s each on 4 vCPUs (AMD EPYC, Intel Xeon).", "r²SCAN relaxation in our DFT code, 128 runs (164 atoms): 119 to 1,366 s each on 16 vCPUs (AMD EPYC, Intel Xeon).", "HSE06 single point in our DFT code, 4 runs (164 atoms): 464 to 1,400 s each on 16 vCPUs (AMD EPYC, Intel Xeon)."]}